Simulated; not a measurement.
{"formula": "VS", "space_group": "P-6m2", "property": "plasma frequency and Fermi velocity", "method": {"name": "r²SCAN", "program": "The DFT code and BoltzTraP2 26.3.1", "known_error": "In our tests on 28 metals, its plasma frequencies missed the measured ones by 13% in the median and were mostly too high, most of all in the magnets Fe and FeSn, at 1.7 and 2.6 times the measured."}, "notes": ["BoltzTraP2 interpolated the bands from 616 irreducible k-points. The sums over the Fermi surface are at 300 K, without spin–orbit coupling, averaged over magnetic domains. The plasma frequency is Drude's, unscreened. All electrons are taken to have one mean free path λ, which isn't calculated. Correlations that make electrons heavier are left out.", "These are the figures of the magnetic order that is given, and can change much with that order.", "The remaining notes are on the crystal's structure and ground state.", "Without a U, r²SCAN can turn an insulating sulfide or selenide with moments into a metal, as r²SCAN did GaV₄S₈ in our tests, though most such metals had no gap in HSE06 either."], "caution": "The crystal's structure or ground state is in some doubt; see the notes after the results.", "structure": {"cell": {"a": 3.154, "c": 3.081}, "sites": [["V", "1a", 0, 0, 0], ["S", "1d", "1/3", "2/3", 0.5]], "relaxed_in": "r²SCAN", "starting_structure": "a calculated one from the Open Quantum Materials Database"}, "values": {"plasma_frequency_eV": 3.88, "rms_fermi_velocity_1e5_m_per_s": 3.26, "resistivity_times_mean_free_path_1e-16_ohm_m2": 11.4, "lowest_plasma_frequency_eV": 3.52, "highest_plasma_frequency_eV": 4.53, "resistivity_times_mean_free_path_along_best_axis_1e-16_ohm_m2": 8.19, "resistivity_times_mean_free_path_along_worst_axis_1e-16_ohm_m2": 14.3}, "ground_state": {"method": "r²SCAN", "program": "dft", "energy_above_hull_meV_per_atom": 312, "magnetic_order": "antiferromagnetic"}, "notes_on_the_results": {"notes": ["The plasma frequency is 3.52 eV in the ab plane and 4.53 along c, with a root mean square of 3.88. On their own k-mesh, these sums have 0.72 states per eV and atom at the Fermi level.", "The resistivity times λ is 14.3 × 10⁻¹⁶ Ω m² in the ab plane and 8.19 along c, with a harmonic mean of 11.4.", "The remaining notes are on the crystal's structure and ground state.", "The crystal lies 312 meV per atom above another structure of this formula, one from the Materials Project in space group P6_3/mmc.", "Another structure of this formula, one from the Materials Project in space group Cmcm, lies 312 meV per atom below the crystal.", "DFT often gives a metal weak moments that the real one lacks, so this one's may not be real.", "In its magnetic order, a distortion strains the crystal by up to 0.6%, which is averaged out in the structure that is given."]}, "run_times": {"this_property": ["r²SCAN single point with band energies, 3 runs (4 atoms, 4,752 k-points, spin-polarised): from 18 s (bands at 616 k-points) to 19 s (bands at 320 k-points) on 16 vCPUs (AMD EPYC), summing to 56 s.", "BoltzTraP2, band interpolation and Boltzmann transport, 2 runs (4 atoms, 8 bands): 6 s (234 irreducible k-points) and 7 s (616 irreducible k-points) on 4 vCPUs (AMD EPYC).", "Together these used 16 vCPU-minutes."]}}